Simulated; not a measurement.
{"formula": "MgHfF6", "space_group": "Fm-3m", "property": "electronic permittivity and Born charges", "method": {"name": "HSE06 perturbation theory, with the ions held, on the structure from r²SCAN", "program": "dft", "known_error": "In our tests of HSE06 on 19 crystals without moments, the electronic permittivity was typically 2% from the measured one, and at worst 35% too low."}, "notes": ["The indices and the reflectance, at normal incidence, hold well below the gap and above the vibrations, and the polarisability is by Clausius and Mossotti's relation.", "Tensors have x along a and y in the plane of a and b, and a Born tensor is that of the atom at its site's listed position, with a row for each direction of the field.", "The structure's stability wasn't tested in HSE06.", "The values leave out spin–orbit coupling.", "The remaining notes are on the crystal's structure and ground state.", "The gap of a halide in r²SCAN is typically 25 to 35% too narrow, by our tests."], "values": {"electronic_permittivity": 1.88, "refractive_index": 1.37, "principal_refractive_indices": [1.371, 1.371, 1.371], "birefringence": 0.0, "reflectance_below_the_gap": 0.024, "electronic_polarisability_Å3_per_formula_unit": 6.81, "electronic_permittivity_tensor": [[1.88, 0, 0], [0, 1.88, 0], [0, 0, 1.88]], "born_charges_e": [{"site": "Mg", "mean": 2.33}, {"site": "Hf", "mean": 4.37}, {"site": "F", "mean": -1.12, "tensor": [[-2.02, 0, 0], [0, -0.67, 0], [0, 0, -0.67]]}]}, "structure": {"cell": {"a": 7.953}, "sites": [["Mg", "4a", 0, 0, 0], ["Hf", "4b", 0.5, 0.5, 0.5], ["F", "24e", 0.2486, 0, 0]], "relaxed_in": "r²SCAN", "starting_structure": "a calculated one, made by putting other elements into a structure from the Materials Project or the Crystallography Open Database and relaxing it with the learned potential PET-OMat"}, "ground_state": {"method": "r²SCAN", "program": "dft", "energy_above_hull_meV_per_atom": 0, "magnetic_order": "none"}, "run_times": {"this_property": ["HSE06 single point (8 atoms, 3×3×3 k-mesh): 6 s on 16 vCPUs (Intel Xeon).", "HSE06 DFPT permittivity and Born charges with their ground state (8 atoms, 3×3×3 k-mesh): 14 s on 16 vCPUs (Intel Xeon).", "Together these used 5.3 vCPU-minutes."]}}